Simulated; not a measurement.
{"formula": "TlReF6", "space_group": "C2/m", "property": "Bader charges", "method": {"name": "r²SCAN, with Bader's analysis of the density", "program": "our DFT code", "known_error": "In our tests on over 100 crystals, our DFT code's and VASP's mean charges of an element differed by 0.01 e in the median, and by about 0.3 e at most, in perchlorates, where our DFT code's match a calculation with all the electrons."}, "notes": ["A Bader charge is not an oxidation state: in a salt it's usually smaller, and in an alloy it also counts how the atoms share the space.", "Our own script averages the atoms' charges, and gives any maximum of the density on a bond between two like atoms of a non-metal or metalloid to those atoms.", "The values leave out spin–orbit coupling.", "The remaining notes are on the crystal's structure and ground state.", "The magnetic orders were compared without spin–orbit coupling, which is strong on Re, and can change which is lowest.", "r²SCAN can choose the wrong magnetic order, or give one to a crystal that really has none."], "caution": "The crystal's structure or ground state is in some doubt; see the notes after the results.", "structure": {"cell": {"a": 6.882, "b": 7.875, "c": 4.98, "beta": 100.95}, "sites": [["Tl", "2a", 0, 0, 0], ["Re", "2d", 0, 0.5, 0.5], ["F", "4i", 0.236, 0, 0.5793], ["F", "8j", 0.0892, 0.3327, 0.7626]], "relaxed_in": "r²SCAN", "starting_structure": "a calculated one, made by putting other elements into a structure from the Materials Project or the Crystallography Open Database and relaxing it with the learned potential PET-OMat"}, "values": {"mean_charges_e": {"Tl": 0.96, "Re": 2.92, "F": -0.65}, "mean_basin_volumes_Å3": {"Tl": 28.5, "Re": 10.2, "F": 15.6}}, "ground_state": {"method": "r²SCAN", "program": "our DFT code", "energy_above_hull_meV_per_atom": 0, "magnetic_order": "ferromagnetic", "kind_of_order_is_decided_in_this_method": false}, "notes_on_the_results": {"notes": ["The remaining notes are on the crystal's structure and ground state.", "The crystal's relaxation began in space group R-3m with 8 atoms in the primitive cell, and didn't keep that symmetry.", "The magnetic order is undecided, since the lowest states are too close to rank with confidence.", "The gap depends on the order: in r²SCAN and on the same k-points, another state, with opposed spins and no net moment, has a gap that is 0.11 eV wider.", "Without a U, the gap in r²SCAN of a compound with moments on an open d shell can be several times too narrow."]}, "run_times": {"this_property": ["Our DFT code, r²SCAN single point with Bader charges (16 atoms, 216 k-points, spin-polarised): 54 s on 16 vCPUs (Intel Xeon)."]}}